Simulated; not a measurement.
{"formula": "Cs5USe5", "space_group": "C2/m", "property": "relaxed structure and formation energy", "method": {"name": "r²SCAN+rVV10", "program": "dft", "known_error": "On compounds of Pa to Cm in our tests, with or without rVV10, it missed over 50 measured formation enthalpies by 0.07 to 0.08 eV per atom and 147 volumes by 2.2% on average. Its competing phases and elements may have used any of our builds. Put on one zero, their energies agreed within 0.13 meV per atom in nine of ten, but about one magnetic run in fifty ended in another state."}, "notes": ["A learned potential took the relaxation's first steps, and DFT finished it. No distortion of lower symmetry was looked for, except any that an order of spins or orbitals brings, so the crystal may be unstable against one.", "The values with spin–orbit coupling rest on a further run, with no atom moved and the spins started along c. All the others leave it out. With Pa to Cm we haven't tested the coupling's effect on the formation energy against measurement, and it can differ much between functionals and between programs.", "The hull is built from a list of measured and predicted phases of these elements, in the same method. Most of those were relaxed by a learned potential and then loosely by DFT, which in a few left the potential's cell as it was.", "In our tests the cohesive energies of Th to Cm missed by up to 1 eV per atom.", "A label such as Cs1 counts that element's sites, in the structure's order.", "The formation energy is relative to bcc Cs, α-U and trigonal Se.", "Our list of phases has no other structure of this formula, so none was compared.", "A partly filled 5f shell has several states in r²SCAN, and a calculation can end in one that is up to 0.1 eV per atom above the lowest, with another gap and another ranking of the magnetic orders.", "The moments on uranium are the spins alone, without the orbital moment, which opposes the spin and is usually as large or larger. The real moments on uranium, and their order, may be quite different, or they may vanish.", "Uranium has no stable isotope, so this crystal is radioactive.", "Its gap is called direct or indirect in the zone of the magnetic cell, which is twice as large as the crystal's primitive cell and folds its bands. r²SCAN puts the filled 5f levels of uranium too high and the empty ones too low, so the real gap may be much wider than r²SCAN's.", "With spin–orbit coupling a gap in r²SCAN+rVV10 is usually too narrow, so it needn't be nearer the real one than the gap without.", "r²SCAN+rVV10 can choose the wrong magnetic order, or give one to a crystal that really has none."], "caution": "Some of these results are doubtful; see the notes after them.", "values": {"formation_energy_eV_per_atom": -1.378, "energy_above_hull_meV_per_atom": 65, "cohesive_energy_eV_per_atom": 3.51, "band_gap_eV": 1.12, "gap_is_direct": false, "least_direct_gap_eV": 1.19, "density_g_per_cm3": 5.0, "volume_Å3_per_atom": 39.19, "magnetic_order": "antiferromagnetic", "kind_of_order_is_decided_in_this_method": true, "net_moment_μB_per_formula_unit": 0.0, "formation_energy_with_spin_orbit_eV_per_atom": -1.387, "band_gap_with_spin_orbit_eV": 0.97, "dimensions_of_bonding": 3, "is_polar": false, "nearest_neighbours_Å": {"U–Se": 2.75, "Cs–Se": 3.32}, "neighbours": {"Cs1": "4 Se (2 at 3.32 and 2 at 3.52 Å) [CsSe₄ square, angles 73 to 107°]", "Cs2": "7 Se at 3.39 to 4.04 Å and 2 Cs at 3.86 Å", "Cs3": "5 Se (3 at 3.40 to 3.55 and 2 at 4.24 to 4.29 Å) and 5 Cs (2 at 3.86, 2 at 4.03 and 1 at 4.21 Å) [2 more Se at 4.87 Å]", "U": "6 Se (2 at 2.75, 2 at 2.77 and 2 at 2.95 Å) [USe₆ octahedron, angles 85 to 95°]", "Se1": "2 U at 2.95 Å (180° apart) and 4 Cs (2 at 3.39 and 2 at 4.24 Å)", "Se2": "1 U at 2.77 Å and 7 Cs at 3.40 to 4.04 Å", "Se3": "1 U at 2.75 Å and 5 Cs (4 at 3.32 to 3.70 and 1 at 4.29 Å)"}, "lowest_mixture_of_other_formulas": [{"formula": "Cs3USe4", "space_group": "P2/c", "share_of_atoms": 0.727, "formation_energy_eV_per_atom": -1.49, "structure_is_by_analogy": true}, {"formula": "Cs2Se", "space_group": "Pnma", "share_of_atoms": 0.273, "formation_energy_eV_per_atom": -1.319, "structure_is_from": "the Materials Project"}], "energy_above_that_mixture_meV_per_atom": 65}, "structure": {"cell": {"a": 17.779, "b": 5.902, "c": 9.199, "beta": 116.74}, "sites": [["Cs", "2a", 0, 0, 0], ["Cs", "4i", 0.2913, 0, 0.2428], ["Cs", "4i", 0.3433, 0, 0.7364], ["U", "2c", 0, 0, 0.5], ["Se", "2d", 0, 0.5, 0.5], ["Se", "4i", 0.1332, 0, 0.4217], ["Se", "4i", 0.1239, 0, 0.8172]], "relaxed_in": "r²SCAN+rVV10", "before_relaxation": {"source": "a calculated one from the Alexandria database", "space_group": "C2/m", "cell": {"a": 16.458, "b": 6.514, "c": 9.684, "beta": 110.97}, "sites": [["Cs", "2a", 0, 0, 0], ["Cs", "4i", 0.2995, 0, 0.203], ["Cs", "4i", 0.3314, 0, 0.673], ["U", "2c", 0, 0, 0.5], ["Se", "2d", 0, 0.5, 0.5], ["Se", "4i", 0.1262, 0, 0.3789], ["Se", "4i", 0.127, 0, 0.7779]]}}, "notes_on_the_results": {"notes": ["The crystal's relaxation moved far from the starting structure.", "Through its 6 Se, U shares corners with 2 U (U–Se–U 180°). That count leaves out Cs.", "Its band edges weren't searched for again with spin–orbit coupling, so its gap with that may be too wide."]}, "run_times": {"relaxation_and_ground_state": ["The learned potential PET-OMat, first guess at the structure, which DFT may not use (11 atoms): 10 s on 4 vCPUs (Intel Xeon).", "r²SCAN+rVV10 single point, 2 runs (11 atoms): 22 s (48 k-points, light settings) and 50 s (30 k-points, spin-polarised) on 4 vCPUs (Intel Xeon).", "r²SCAN+rVV10 single point, 16 runs (spin-polarised): from 6 s (11 atoms, 64 k-points, light settings) to 53 s (22 atoms, 50 k-points, light settings) on 16 vCPUs, summing to 7.1 min.", "r²SCAN+rVV10 relaxation, 5 runs (spin-polarised): from 48 s (11 atoms, 108 k-points, 2 steps) to 9.2 min (11 atoms, 36 k-points, 24 steps) on 16 vCPUs, summing to 15 min.", "r²SCAN+rVV10 single point with band energies, 4 runs (22 atoms, spin-polarised): from 25 s (8 k-points, bands at 11 k-points) to 4.5 min (60 k-points, bands at 95 k-points) on 16 vCPUs (Intel Xeon), summing to 9.1 min.", "r²SCAN+rVV10+SOC single point with band energies (22 atoms, 8 k-points, bands at 11 k-points): 2.0 min on 16 vCPUs (Intel Xeon).", "Together these used 8.9 vCPU-hours."]}}